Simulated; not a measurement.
{"subject": "Segregation of Ni in place of Cu to the Σ5 (310)[001] symmetric tilt boundary of CuAl2 (θ phase)", "series": ["Guests in place of Cu at the Σ5 (310)[001] symmetric tilt boundary of CuAl2 (θ phase), in which the guest changes", "Ni in place of Cu at the grain boundaries of CuAl2 (θ phase), in which the boundary changes"], "method": "Plane-wave PAW r²SCAN, at a cutoff of 480 eV, with no spin–orbit coupling, zero-point energy or entropy. The periodic cell has 168 sites and one guest for every 0.91 nm² of the boundary, 9.6 Å from its images. Its size is fixed, and its second boundary, whose atoms are held, is 13.4 Å away. The learned potential PET-MAD proposed forms at the boundary from 24 starts. r²SCAN relaxed 2 of those forms, mostly the likeliest to be lowest. The perfect crystal, in a cell of 96 sites, was searched likewise. Throughout, the perfect crystal included, the guest replaces one Cu atom. It may prefer another sort of site, which isn't compared here. A guest beside a vacancy wasn't tried, and a large one may lie lower there. Relaxations ran to 0.015 eV/Å, looser than the program's default, on 4 k-points with a Gaussian smearing of 0.25 eV. Each energy is a single point on 23 k-points, at a smearing of 0.15 eV, with a search for lower electronic states, extrapolated to no smearing. In those the program solves a few k-points and interpolates to the rest, which isn't its default, and the search's trials take a coarser mesh. The other cells' meshes are about as dense. The other methods are such single points on r²SCAN's lowest structures, scaled to their own volume of CuAl2: PBEsol (360 eV, lengths × 1.0011) and RPBE (360 eV, lengths × 1.0199). Neighbours are an element's atoms up to 1.25 times as far as its nearest. A Bader charge is left out where the program warned that the basins are ill-defined. A segregation energy is a form's energy less that of the guest's lowest form in the perfect crystal, so a negative one means that the boundary binds it. Whether the guest would dissolve or precipitate isn't tested.", "known_errors": "In our tests on 6 cases in conducting compounds, twice the area moved the lowest segregation energy by 0.03 eV on average (3% of the mean size, and at most 0.05 eV), and the change in the work of separation by 0.02 eV on average (2% of the mean size, and at most 0.03 eV). Harder searches on other potentials found a form over 0.05 eV lower, in the bulk or at the boundary, in 1 of 20 random cases, and on the faces in 1 of 20. The wider cells were of NiAl, RuAl and TiN, the searches were in those, ZrN and TaN, and neither had a silicide or an antisite.", "lab_check": "Too few measurements could be compared to pass or fail our segregation energies in conducting compounds. Against the only one, a loosely measured free energy in NiAl, r²SCAN bound the guest too strongly, by 438% of the measured size.", "clean_boundary": {"method": "r²SCAN", "crystal": "θ phase", "sigma": 5, "disorientation_deg": 36.87, "energy_J_m2": 0.273, "excess_volume_A": 0.07, "work_of_separation_J_m2": 2.49, "roomiest_hole_radius_A": 1.96, "roomiest_hole_radius_in_the_bulk_A": 1.85, "repeat_in_coincidence_cells": 1, "found_by": "A search of 829 trials on interatomic potentials, ranked by the learned PET-MAD, varied the grains' slide, the boundary's number of atoms and its repeat, at the crystal's composition. r²SCAN relaxed the lowest candidates, and this is the lowest of those that ended soundly, or the simplest that ties with it."}, "in_the_perfect_crystal": [{"form": "in place of Cu", "r²SCAN": {"site_without_the_guest": {"neighbours": "2 Cu at a mean 2.40 Å and 8 Al at a mean 2.56 Å", "Voronoi_volume_A3": 12.1}, "guest_to_neighbours_A": {"Cu": [2.42, 2.42], "Al": [2.5, 2.5, 2.5, 2.5, 2.5, 2.5, 2.5, 2.5]}, "guest_Voronoi_volume_A3": 11.5, "largest_move_of_the_host_A": 0.06, "guest_Bader_charge_e": -2.9}}], "at_the_boundary": [{"form": "in place of Cu, 2.0 Å from the plane", "such_places_per_nm2": 8.78, "r²SCAN": {"site_without_the_guest": {"neighbours": "2 Cu at a mean 2.40 Å and 8 Al at a mean 2.57 Å", "Voronoi_volume_A3": 12.3}, "guest_to_neighbours_A": {"Al": [2.32, 2.47, 2.48, 2.48, 2.48, 2.5, 2.63, 2.65], "Cu": [2.37, 2.47]}, "guest_Voronoi_volume_A3": 11.5, "largest_move_of_the_host_A": 0.19, "guest_Bader_charge_e": -3.01, "segregation_energy_eV": -0.05}}, {"form": "in place of Cu, on the plane", "such_places_per_nm2": 4.39, "r²SCAN": {"site_without_the_guest": {"neighbours": "2 Cu at a mean 2.40 Å and 8 Al at a mean 2.57 Å", "Voronoi_volume_A3": 12.3}, "guest_to_neighbours_A": {"Cu": [2.41, 2.43], "Al": [2.46, 2.46, 2.47, 2.51, 2.51, 2.53, 2.53, 2.57]}, "guest_Voronoi_volume_A3": 11.6, "largest_move_of_the_host_A": 0.08, "guest_Bader_charge_e": -2.95, "segregation_energy_eV": -0.01}}], "lowest_form": {"segregation_energy_eV": {"r²SCAN": -0.05, "PBEsol": -0.04, "RPBE": -0.05}, "agreement": "In r²SCAN, PBEsol and RPBE the value is within 0.05 eV of zero."}, "cohesion": {"method": "The cell is parted at a cut whose work is within 3% of the least that was found for the clean boundary, by 13 Å of vacuum, with a dipole correction, and relaxed. The change in the work of separation is the guest's energy on the faces less that in its lowest form at the boundary (Rice and Wang's measure), so a positive one strengthens it and a negative one embrittles it. This is ideal brittle parting, with no plasticity, and it matters only as far as the guest gathers there. r²SCAN relaxed 2 of the potential's forms on the faces.", "lab_check": "Too few measurements could be compared to pass or fail our changes to cohesion in conducting compounds. r²SCAN had the right sign for 0 of 2 guests that mechanical tests find to strengthen NiAl's boundaries, or for 2 of 2 with the guest left where the cut finds it. No other compound was checked.", "with_the_guest_in_its_lowest_form_on_or_just_under_either_face": {"form": "in place of Cu, 2.2 Å beneath the outermost plane of a face that ends in Al and Cu", "r²SCAN": {"site_without_the_guest": {"neighbours": "2 Cu at a mean 2.40 Å and 8 Al at a mean 2.55 Å", "Voronoi_volume_A3": 12.1}, "guest_to_neighbours_A": {"Cu": [2.41, 2.43], "Al": [2.45, 2.48, 2.49, 2.49, 2.49, 2.5, 2.5, 2.51]}, "guest_Voronoi_volume_A3": 11.5, "largest_move_of_the_host_A": 0.14, "change_in_work_function_eV": 0.02, "segregation_energy_eV": -0.02}, "change_in_work_of_separation_eV_per_guest": {"r²SCAN": 0.02, "PBEsol": 0.01, "RPBE": 0.02}, "at_this_coverage": {"r²SCAN": {"J_m2": 0.0, "percent_of_the_clean_work": 0.1}}, "agreement": "In r²SCAN, PBEsol and RPBE the value is within 0.05 eV of zero."}, "with_the_guest_left_where_that_cut_finds_it": "the same form"}, "structure": {"about": "The lowest form at the boundary, relaxed in r²SCAN, in Å, from the guest outwards. The boundary is normal to z.", "cell": [[9.599, 0.0, 0.0], [-2.4, 9.489, 0.0], [0.0, 0.0, 26.702]], "atoms": "Ni 0.00 0.00 0.00; Al 1.20 -0.31 1.96; Cu -2.37 0.01 0.01; Al 1.20 -2.14 -0.27; Cu 2.47 0.02 -0.01; Al -1.15 1.61 -1.49; Al 1.16 2.17 0.33; Al -1.15 -1.52 -1.60; Al 1.20 0.26 -2.18; Al -1.18 1.35 1.92; Al -1.10 -1.60 1.79; Cu -0.01 0.02 3.98; Al -3.58 -0.59 1.99; Al -1.16 -0.32 -4.01; Cu 0.01 3.71 1.98; Al -1.18 4.03 -0.28; Cu 0.02 -3.80 -1.82; Cu 0.03 1.93 -3.74; Al 1.23 -2.16 -3.40; Al -3.58 -2.20 -0.31; Al -3.57 0.27 -2.23; Al 1.22 3.46 -2.09; Al -3.59 2.20 0.34; Al 1.22 -3.56 1.96; Al -1.18 -4.08 0.45; Al 3.63 -1.54 -1.64; Al 3.64 1.65 -1.54; Al 3.63 1.37 1.98; Al 3.55 -1.61 1.99; Al 1.21 2.22 3.62; Cu -2.35 0.02 3.95; Cu 2.44 0.02 3.97; Cu -4.80 0.01 0.01; Cu -2.38 3.68 1.97; Cu -2.36 1.93 -3.73; Cu -2.36 -3.79 -1.82; Cu 2.41 3.70 1.96; Cu 2.42 -3.79 -1.80; Cu 2.42 1.92 -3.74; Al 1.21 -2.18 4.21; Al -3.57 -2.17 -3.40; Al -3.57 3.45 -2.09; Al -3.59 -3.54 1.98; Al 3.62 4.03 -0.27; Al 3.63 -0.31 -4.02; Al -1.18 -4.01 3.47; Al 3.62 -4.04 0.46; Al -1.16 -3.53 -4.07; Al 1.24 0.36 -5.36; Al -3.58 2.20 3.61; Al -1.17 4.17 -3.48; Al -1.18 1.65 5.49; Al -1.18 -1.53 5.60; Cu 0.04 -1.89 -5.64; Al -1.19 4.04 4.22; Al -3.58 -2.19 4.27; Cu 4.79 0.02 3.95; Al 1.22 0.27 6.20; Cu -4.77 1.93 -3.75; Cu -4.79 3.71 1.98; Cu -2.36 -1.89 -5.63; Cu 4.82 -3.80 -1.81; Cu 2.44 -1.89 -5.63; Al 3.61 -4.04 3.49; Al -3.56 0.36 -5.36; Al -1.16 2.21 -5.98; Al 3.63 -3.52 -4.07; Al 1.24 3.56 -5.31; Al 3.63 4.16 -3.48; Al 3.62 1.64 5.49; Al 3.61 -1.54 5.59; Al 3.61 4.04 4.22; Cu 0.01 -3.79 5.76; Al 1.22 3.46 6.05; Al -3.58 0.27 6.19; Al -1.15 -0.22 -7.15; Cu -2.38 -3.80 5.76; Cu 2.42 -3.79 5.76; Al 1.24 -4.13 -5.91; Al -3.56 3.56 -5.31; Al 3.64 2.21 -5.98; Cu 4.84 -1.89 -5.64; Al 1.23 -2.17 7.35; Al -3.58 3.46 6.05; Cu 0.02 1.94 7.71; Al 1.25 1.58 -7.75; Al 3.65 -0.22 -7.15; Al -3.56 -4.13 -5.90; Al -1.17 -0.31 7.98; Al 1.25 -1.61 -7.85; Al -1.15 -3.41 -7.29; Cu -2.38 1.93 7.71; Cu 2.42 1.94 7.71; Cu 4.81 -3.80 5.76; Al -3.57 -2.17 7.35; Cu 0.05 3.84 -7.58; Al -1.18 4.17 7.44; Al -3.55 1.58 -7.75; Al -3.55 -1.61 -7.85; Al 3.63 -0.31 7.97; Cu -2.36 3.84 -7.58; Cu 2.44 3.84 -7.58; Al 3.65 -3.41 -7.29; Al -1.17 -3.52 8.02; Al 3.62 4.17 7.44; Cu -4.77 1.94 7.71; Cu 0.08 0.02 -9.39; Al 1.23 0.36 9.32; Al -1.15 2.23 -9.10; Al 3.63 -3.52 8.03; Cu -2.38 0.02 -9.39; Cu 2.42 0.02 -9.39; Cu -4.75 3.84 -7.58; Cu 0.04 -1.89 9.59; Al -3.57 0.36 9.32; Al 1.24 3.57 9.27; Al -1.15 -2.17 -9.73; Al 1.25 -3.99 -9.13; Al 3.65 2.23 -9.10; Cu -2.36 -1.89 9.59; Cu 2.44 -1.89 9.59; Al -1.17 2.22 9.95; Cu -4.72 0.02 -9.39; Al -3.56 3.57 9.27; Al -3.55 -3.99 -9.13; Al 3.65 -2.17 -9.73; Al 1.25 4.08 -9.86; Al 1.24 -4.13 9.86; Al 3.63 2.21 9.95; Cu 4.84 -1.89 9.59; Al -1.15 -0.22 11.11; Al -3.55 4.08 -9.86; Al -3.55 -4.13 9.86; Al -1.15 0.51 -11.37; Al 1.25 -1.33 -11.37; Al 1.25 1.66 -11.37; Al 3.65 -0.22 11.11; Al -1.16 -3.41 11.25; Al 1.25 1.58 11.71; Cu 0.05 -3.66 -11.37; Al 3.65 0.51 -11.37; Al -1.15 3.58 -11.37; Al 1.25 -1.60 11.81; Al -3.55 -1.33 -11.37; Al -3.55 1.66 -11.37; Cu 0.05 3.84 11.54; Cu -2.35 -3.66 -11.37; Cu 2.45 -3.66 -11.37; Al 3.64 -3.41 11.25; Al -3.55 1.58 11.71; Cu -2.36 3.84 11.54; Cu 2.44 3.84 11.54; Al -3.55 -1.60 11.81; Al 3.65 3.58 -11.37; Cu 4.85 -3.66 -11.37; Cu -4.75 3.84 11.54; Al -1.15 -2.17 -13.01; Al -1.15 2.23 13.05; Cu 0.08 0.02 13.34; Cu -2.38 0.02 13.34; Cu 2.42 0.02 13.34; Al 1.25 4.08 -12.89; Al 3.65 -2.17 -13.01; Al 1.25 -3.99 13.08; Al 3.65 2.23 13.05; Al -3.55 4.08 -12.89; Al -3.55 -3.99 13.08; Cu -4.72 0.02 13.34"}, "run_times": ["relaxations with the learned potential PET-MAD, which propose the guest's sites, 3 runs (96 to 168 atoms): 122 to 255 s each on 16 vCPUs (AMD EPYC, Intel Xeon).", "r²SCAN relaxation, 4 runs (96 to 168 atoms): 92 to 378 s each on 8 vCPUs (AMD EPYC, Intel Xeon).", "r²SCAN single point, with a search for lower electronic states, in the DFT code (96 atoms): 450 s on 8 vCPUs (AMD EPYC).", "r²SCAN single point, with a search for lower electronic states, in the DFT code, 2 runs (96 to 168 atoms): 21 to 40 s each on one H100.", "PBEsol stresses of the perfect crystal, for its lattice, in the DFT code (6 atoms): 51 s on 16 vCPUs (AMD EPYC).", "PBEsol single point, with a search for lower electronic states, in the DFT code, 2 runs (96 atoms): 150 to 183 s each on 8 vCPUs (AMD EPYC).", "RPBE stresses of the perfect crystal, for its lattice, in the DFT code (6 atoms): 49 s on 16 vCPUs (AMD EPYC).", "RPBE single point, with a search for lower electronic states, in the DFT code, 2 runs (96 atoms): 180 to 182 s each on 8 vCPUs (AMD EPYC).", "r²SCAN relaxation, 5 runs (168 atoms): 163 to 343 s each on 16 vCPUs (AMD EPYC, Intel Xeon).", "r²SCAN single point, with a search for lower electronic states, in the DFT code, 2 runs (168 atoms): 1,129 to 1,729 s each on 16 vCPUs (Intel Xeon).", "r²SCAN single point, with a search for lower electronic states, in the DFT code, 2 runs (168 atoms): 429 to 581 s each on 32 vCPUs (AMD EPYC 9755, Intel Xeon).", "PBEsol single point, with a search for lower electronic states, in the DFT code, 3 runs (168 atoms): 257 to 549 s each on 16 vCPUs (AMD EPYC 9755, Intel Xeon).", "RPBE single point, with a search for lower electronic states, in the DFT code, 3 runs (168 atoms): 388 to 1,207 s each on 16 vCPUs (AMD EPYC, AMD EPYC 9755, Intel Xeon).", "r²SCAN relaxation (168 atoms): 11 s on one H100.", "PBEsol single point, with a search for lower electronic states, in the DFT code (168 atoms): 23 s on one H100.", "RPBE single point, with a search for lower electronic states, in the DFT code (168 atoms): 24 s on one H100."]}